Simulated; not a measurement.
{"formula": "MnPt", "space_group": "P4/mmm", "property": "relaxed structure and ground state", "method": {"name": "PBE+D3", "program": "dft", "in_general": "The crystal is relaxed with density functional theory in a plane-wave PAW code, using PBE+D3, with spin. That is PBE, a GGA functional, with the D3(BJ) correction for dispersion forces. DFT starts from a learned potential's guess (PET-MAD or PET-OMat) where that lies near the starting structure, and from the starting structure too where the guess goes far. A few collinear magnetic orders are tried wherever a moment survives, and the relaxation keeps the starting symmetry unless such an order lowers it. All this is at 0 K, for perfectly ordered crystals, without zero-point energy, spin–orbit coupling or a Hubbard U."}, "structure": {"cell": {"a": 2.773, "c": 3.684}, "sites": [["Mn", "1a", 0, 0, 0], ["Pt", "1d", 0.5, 0.5, 0.5]], "relaxed_in": "PBE+D3", "starting_structure": "a measured one from the Crystallography Open Database", "before_relaxation": {"space_group": "P4/mmm", "cell": {"a": 2.83, "c": 3.66}, "sites": [["Mn", "1a", 0, 0, 0], ["Pt", "1d", 0.5, 0.5, 0.5]]}}, "values": {"volume_Å3_per_atom": 14.16, "density_g_per_cm3": 14.66, "formation_energy_eV_per_atom": -0.449, "band_gap_eV": 0.0, "magnetic_order": "antiferromagnetic", "net_spin_moment_μB_per_formula_unit": 0.0, "largest_atomic_spin_moment_μB": 3.6}, "measured": ["Measured at an unlisted temperature: a = 2.830 Å and c = 3.660 Å (Philosophical Magazine, Serie 8 10, 291, 1964; COD 1523307). The relaxed volume is 3.4% smaller."], "notes_on_the_results": {"notes": ["Relaxed MnPt: space group P4/mmm, 2 atoms in the primitive cell, 14.16 Å³ per atom, 14.66 g/cm³", "Neighbours: Mn has 8 Pt at 2.69 Å and 4 Mn at 2.77 Å [cuboctahedron]. Pt has 8 Mn at 2.69 Å and 4 Pt at 2.77 Å [cuboctahedron].", "Formation energy: −0.449 eV per atom, from antiferromagnetic γ-Mn (space group I4/mmm, not its usual form) and fcc Pt (space group Fm-3m).", "Magnetism: antiferromagnetic, with no net moment. Spins are opposed in all of the Mn–Mn pairs at 2.77 Å and in none at 3.68 Å. The spins form alternating (110) layers, 2.0 Å apart. The moments within atomic spheres, whose radii are about 0.4 of each atom's shortest bond and so grow with it, are Mn ±3.60 μB.", "This is the lowest state found from 14 collinear starts. On one structure close to the final one, rougher runs with fewer k-points give the states these energies in meV per Mn, by the share of Mn–Mn pairs that are opposed: this order (all at 2.77 Å and none at 3.68 Å), −398; all at 2.77 Å and all at 3.68 Å, −318; none at 2.77 Å and all at 3.68 Å, −77; half at 2.77 Å and all at 3.68 Å, −70; parallel, 0. With each relaxed and with the full k-points, this state lies 347 meV per Mn below parallel spins.", "Band gap (PBE+D3): none, so it is a metal. Its electrons could fill whole bands, but these overlap the next by at least 1.70 eV. The density of states at the Fermi level, averaged over about 0.1 eV, is 0.13 per eV per atom."]}, "run_times": {"this_calculation": ["PBE+D3 single point, 20 runs (spin-polarised): from 4 s (2 atoms, 288 k-points) to 10 s (8 atoms, 448 k-points, light settings) on 4 vCPUs (AMD EPYC), summing to 2.1 min.", "PBE+D3 relaxation, 5 runs (spin-polarised): from 7 s (4 atoms, 640 k-points, 4 steps) to 25 s (2 atoms, 7,220 k-points, 5 steps) on 4 vCPUs (AMD EPYC), summing to 68 s.", "PBE+D3 relaxation (4 atoms, 3,718 k-points, spin-polarised, 5 steps): 11 s on 16 vCPUs (AMD EPYC).", "PBE+D3 single point (2 atoms, 1,792 k-points, spin-polarised, light settings): 4 s on 4 vCPUs (AMD EPYC).", "PBE+D3 single point with band energies (4 atoms, 3,718 k-points, bands at 333 k-points, spin-polarised): 28 s on 4 vCPUs (AMD EPYC).", "s-dftd3, D3 dispersion energies at several volumes (2 atoms): 1 s on 4 vCPUs (Intel Xeon).", "Together these used 18 vCPU-minutes."]}}